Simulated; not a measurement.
{"formula": "K2ZnSn2Se6", "space_group": "P4/ncc", "property": "the band gap in LAK, TASK, mTASK or HLE17, semilocal stand-ins for a hybrid", "method": {"name": "a meta-GGA made for gaps, starting from the crystal as relaxed in r²SCAN+rVV10", "program": "VASP 6.6.1", "settings": {"functional": "LAK"}, "run_in": "LAK", "in_general": "Each meta-GGA is self-consistent on the ground state's structure and magnetic order, without spin–orbit coupling. Against measured gaps, our mean signed errors for s–p semiconductors and for insulators over 4.5 eV were: TASK +0.1 and −0.5 eV, mTASK +0.4 and +0.5, LAK −0.2 and −2.4, HLE17 −0.3 and −1.7, and r²SCAN −0.6 and −2.5. All were low for oxides with empty d shells, and TASK averaged −0.7 in oxides and fluorides. VASP gives the levels, and our own scripts find the band edges. Any check in GPAW calls Libxc through a wrapper of our own for LAK and HLE17, and makes some of its PAW files afresh."}, "values": {"band_gap_in_LAK_in_eV": 2.18, "excess_of_the_least_direct_gap_over_the_band_gap_in_LAK_in_eV": 0.06}, "structure": {"origin_choice": 2, "cell": {"a": 8.144, "c": 19.582}, "sites": [["K", "4c", 0.25, 0.25, 0.0242], ["K", "4c", 0.25, 0.25, 0.324], ["Zn", "4b", 0.75, 0.25, 0], ["Sn", "8e", 0.75, 0.25, 0.1613], ["Se", "8f", 0.0838, 0.9162, 0.25], ["Se", "16g", 0.0701, 0.5924, 0.0806]], "relaxed_in": "r²SCAN+rVV10", "starting_structure": "a measured one from the Crystallography Open Database"}, "notes_on_the_results": {"notes": ["Band gap in LAK, by VASP, on the structure that r²SCAN+rVV10 gave: 2.18 eV, indirect, from a point near k = (0.23, 0.23, 0) to Γ. At their nearest, the two edges' k-points lie 0.25 Å⁻¹ apart. The least direct gap is 2.24 eV, at Γ. Here k is in the reciprocal axes of the conventional cell.", "Band gap in r²SCAN+rVV10 itself, by our DFT code in the ground state: 1.88 eV, indirect, from a point near k = (0.23, 0.23, 0) to Γ."]}, "run_times": {"this_calculation": ["VASP, LAK ground state and band-edge search (44 atoms, 8 k-points): 67 min on 16 vCPUs (Intel Xeon)."]}}